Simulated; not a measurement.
{"formula": "K3Co2F7", "space_group": "C2", "property": "refractive index and optical absorption", "method": {"name": "r²SCAN+U by independent particles, moved to HSE06's gap, without excitons, local fields, phonons or spin–orbit coupling", "program": "dft", "known_error": "We have no test on magnets, and in our tests on 54 other crystals with direct gaps over 1.2 eV, it missed the refractive index measured below the gap by 3% on average."}, "notes": ["In a magnet one shift for all transitions is crude, and those within an ion's own shell, which colour many such crystals, are missing.", "The onsets share the error of HSE06's gap. In our tests on 44 magnetic insulators of 3d metals, HSE06 missed the measured gap, mostly an edge of absorption, by 0.7 eV on average, and was usually too wide.", "The remaining notes are on the crystal's structure and ground state.", "In our tests on five chlorides and bromides, the gap in r²SCAN with a U was up to 1.5 eV too narrow. We have tested no fluoride, whose gap may be several eV too narrow.", "r²SCAN+U can choose the wrong magnetic order, or give one to a crystal that really has none.", "With a U, an order of the d orbitals can distort a crystal far more than it really does."], "values": {"refractive_index_at_long_wavelengths": 1.47, "electronic_permittivity": 2.17, "refractive_index_at_589_nm": 1.48, "birefringence_at_long_wavelengths": 0.002, "birefringence_at_589_nm": 0.002, "abbe_number": 78, "onset_of_direct_absorption_at_1_per_μm_eV": 6.11, "onset_above_band_gap_eV": 1.01, "onset_of_direct_absorption_at_10_per_μm_eV": 7.23, "direct_absorption_at_589_nm_per_μm": 0, "efficiency_of_an_ideal_solar_cell_0.5_μm_thick_by_direct_absorption_percent": 0.0}, "structure": {"cell": {"a": 21.519, "b": 4.065, "c": 4.065, "beta": 100.87}, "sites": [["K", "2a", 0, 0, 0], ["K", "4c", 0.1844, 0.0068, 0.1819], ["Co", "4c", 0.0967, 0.5039, 0.5972], ["F", "2b", 0, 0.5075, 0.5], ["F", "4c", 0.0951, 0.0037, 0.5958], ["F", "4c", 0.0951, 0.5034, 0.096], ["F", "4c", 0.1923, 0.5004, 0.6957]], "relaxed_in": "r²SCAN+U (U = 2.3 eV on Co)", "starting_structure": "a calculated one from the Materials Project"}, "ground_state": {"method": "r²SCAN+U", "program": "dft", "energy_above_hull_meV_per_atom": 0, "magnetic_order": "antiferromagnetic"}, "notes_on_the_results": {"notes": ["Every transition is moved up by 1.19 eV, which makes the least direct gap 5.11 eV, as in HSE06. That is also its band gap.", "The transition across r²SCAN+U's least direct gap is forbidden or nearly so: its Kane energy 2|p|²/m is under 0.01 eV. No transition at that point up to 3.0 eV higher has a mean Kane energy of 1 eV.", "Direct absorption that is under 1 per μm, but can still matter in a thick piece, begins at the least direct gap of 5.11 eV.", "Some polarisation reaches 1 per μm at 6.10 eV, and at 6.39 eV all of them do, a spread of 0.29 eV. The first polarisation lies along a and the last at 42° from c, 57° apart. In between, the strongest absorption falls back to 1.3 per μm, at 6.21 eV.", "Up to 12 eV, the mean ε₂, smoothed, has peaks of 1.3 at 7.5 eV, 1.0 at 9.8 eV and 1.2 at 10.9 eV.", "The remaining notes are on the crystal's structure and ground state.", "The crystal's structure is within 0.1 Å of space group I4/mmm.", "The crystal's relaxation began in space group I4/mmm with 12 atoms in the primitive cell, and didn't keep that symmetry."]}, "run_times": {"this_property": ["HSE06 single point with band energies (24 atoms, 24 k-points, bands at 5 k-points, spin-polarised): 2.1 min on 16 vCPUs (AMD EPYC).", "r²SCAN+U single point with independent-particle optics, 2 runs (24 atoms, 120 k-points, spin-polarised): 3.2 min (1 k-point for the optics, 63 empty bands) and 34 min (94 empty bands) on 16 vCPUs (AMD EPYC).", "Together these used 10 vCPU-hours."]}}